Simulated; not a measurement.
{"formula": "Mg2Ag4Zn3", "space_group": "C2/m", "property": "optical response and colour of a metal", "method": {"name": "r²SCAN", "program": "dft", "known_error": "In our tests on 21 metals, its reflectance near 633 nm missed the measured one by 4 percentage points in the median, but by 19 to 28 in copper, TiN and AuAl₂, and in an earlier test by 38 in VN."}, "notes": ["The spectrum is that of independent particles, without local fields or spin–orbit coupling. The free electrons' damping isn't calculated, but taken as 0.1 eV. The transitions between bands are smeared by 0.1 eV, and their lifetimes, which would smooth peaks and dips, are left out.", "A reflectance is a flat surface's at normal incidence, and the colour is that of its mirror reflection in daylight. They and ε are means over polarisations. The film is free-standing and has that mean ε, and the sunlight is AM1.5G. The sphere is far smaller than the wavelength, and a value for a range is a mean over photon energy. The dip is the lowest clear local minimum from 390 to 750 nm, and its place is only rough.", "r²SCAN puts the filled d bands of Ag too high, so any transitions from them begin too low, in a true metal by some tenths of an eV.", "The lowest plasmon is taken as the first energy at which ε₁ rises through zero with an ε₂ under 2, or under 5 if that zero is sharp. The strongest peak of energy loss can lie far higher. Over 8 eV ε₁ often grazes zero, so the plasmon can be many eV wide, and another zero could have counted. Its energy hasn't been tested against measurement."], "caution": "The crystal's structure or ground state is in some doubt; see the notes after the results.", "values": {"unscreened_plasma_energy_of_free_electrons_eV": 7.88, "least_unscreened_plasma_energy_over_polarisations_eV": 7.1, "polarisation_of_plasmon_and_onset": "in the direction in which the crystal conducts best", "lowest_plasmon_eV": 8.57, "interband_onset_eV": null, "reflectance_percent": {"450 nm": 65, "550 nm": 57, "633 nm": 71, "650 nm": 73}, "permittivity_at_633_nm": {"ε1": -11, "ε2": 11}, "dip_in_reflectance": {"wavelength_nm": 550, "reflectance_percent": 57}, "interband_ε2": {"0.5 eV": 70, "0.75 eV": 31, "1 eV": 14, "1.25 eV": 8.8, "1.5 eV": 7.9, "2 eV": 10, "3 eV": 11, "5 eV": 2.6}, "plasmonic_quality_−ε1/ε2_at_633_nm": 1.0, "colour_CIELAB": {"L*": 83, "a*": 8, "b*": -3, "C*": 8}, "sunlight_absorbed_by_an_opaque_piece_percent": 21, "daylight_through_a_10_nm_film_percent": 30, "width_of_hyperbolic_range_eV": 0.0, "absorption_of_a_small_sphere_in_water_um2_per_um3": {"400 to 700 nm": 16, "700 to 1350 nm": 2.4}, "mean_interband_ε2_from_800_to_2500_nm": 21}, "structure": {"cell": {"a": 7.989, "b": 4.485, "c": 8.333, "beta": 87.69}, "sites": [["Mg", "4i", 0.3594, 0, 0.7716], ["Ag", "4i", -0.0366, 0, 0.3341], ["Ag", "4i", 0.3189, 0, 0.1062], ["Zn", "2a", 0, 0, 0], ["Zn", "4i", 0.296, 0, 0.4292]], "relaxed_in": "r²SCAN", "starting_structure": "a calculated one from the Alexandria database"}, "ground_state": {"method": "r²SCAN", "program": "dft", "energy_above_hull_meV_per_atom": 26, "magnetic_order": "none"}, "notes_on_the_results": {"notes": ["The free electrons' plasma energy is 7.88 eV (8.3 at 35° from a, 8.2 along b and 7.1 at 32° from c). The plasmon is given for light polarised in the direction in which the crystal conducts best. With the transitions between bands, the lowest plasmon lies at 8.57 eV, where that polarisation's ε₁ rises through zero and ε₂, with the free electrons' part, is 1.7.", "Up to 8 eV, the mean ε₂ of the transitions between bands has a local peak of 15 at 2.4 eV. For light polarised in the direction in which the crystal conducts best, the ε₂ of the transitions between bands is already over 1 at 0.3 eV, the lowest energy that is looked at, so no onset is given. A clear window, in which it stays under 1 just above the plasmon, is looked for only where the plasmon lies under 5 eV.", "At 633 nm, depending on the polarisation, the reflectance runs from 68 to 73%, a contrast of 5 points.", "Between 0.5 and 5 eV, a small sphere of it in water absorbs with its most prominent peak at 4.90 eV, where its cross-section for each volume is 190 μm² per μm³ and ε is −3.1 + 2.6i for the polarisation that absorbs most. The sphere's plasmon needs ε₁ near −3.5 and a small ε₂.", "The remaining notes are on the crystal's structure and ground state.", "The crystal's relaxation moved far from the starting structure."]}, "run_times": {"this_property": ["r²SCAN single point with independent-particle optics (9 atoms, 432 k-points, 216-point k-mesh for the optics, 113 bands, k·p interpolation between the k-points): 2.7 min on 4 vCPUs (Intel Xeon)."]}}